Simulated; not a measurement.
{"formula": "LaNiIrSnP", "space_group": "P4/nmm", "property": "Mössbauer parameters", "of": {"nucleus": "119Sn"}, "method": {"name": "r²SCAN", "program": "dft", "known_error": "In our tests its isomer shifts missed 27 measured ones by 0.12 mm/s on average, and its splittings were typically a quarter off, and too large for tin(II)."}, "notes": ["The parameters are for atoms at rest. Velocities are for the γ ray of 23.87 keV. The splitting has the sign of eQVzz, for the excited level's tabulated quadrupole moment Q of −132 mb (Stone, IAEA, INDC(NDS)-0833, 2021).", "The isomer shift is against CaSnO₃ or SnO₂, from the density at the nucleus by a straight line that is fitted to the measured shifts of 27 sites. How well it ranks similar crystals hasn't been tested.", "Spin–orbit coupling is left out, which can move the gradients at and beside Ir and Sn. In our tests it moved some heavy elements' by next to nothing, and Bi's in Bi₂Se₃ by over half."], "values": {"sites": {"Sn": {"isomer_shift_mm_per_s": 1.66, "quadrupole_splitting_mm_per_s": 1.34, "Vzz_1e21_V_per_m2": -16.2, "asymmetry": 0, "Vzz_axis": "along c"}}}, "structure": {"origin_choice": 2, "cell": {"a": 4.134, "c": 10.506}, "sites": [["La", "2c", 0.25, 0.25, 0.2362], ["Ni", "2c", 0.25, 0.25, 0.6589], ["Ir", "2a", 0.75, 0.25, 0], ["Sn", "2b", 0.75, 0.25, 0.5], ["P", "2c", 0.25, 0.25, 0.8694]], "relaxed_in": "r²SCAN", "starting_structure": "a calculated one from the Open Quantum Materials Database"}, "ground_state": {"method": "r²SCAN", "program": "dft", "energy_above_hull_meV_per_atom": 39, "magnetic_order": "none"}, "notes_on_the_results": {"notes": ["By Löwdin's projections, Sn's valence shell holds 1.32 s and 2.95 p electrons, of which the p orbital along the axis of Vzz holds 1.15 electrons, and the two across it 0.90 each on average. These counts move charge from anions to cations, so they compare only between sites with like neighbours, and to about 0.03 electron. In our tests such counts followed large changes of a gradient, but not always those of about 10%. In a few test crystals an s electron was worth about +3.6 mm/s of shift, and a p electron −0.4."]}, "run_times": {"this_property": ["r²SCAN single point with electric field gradients (10 atoms, 2,250 k-points): 22 s on 16 vCPUs (AMD EPYC).", "r²SCAN single point with electric field gradients (10 atoms, 1,014 k-points): 27 s on 4 vCPUs (AMD EPYC).", "r²SCAN single point (10 atoms, 486 k-points): 30 s on 4 vCPUs (AMD EPYC).", "Together these used 9.7 vCPU-minutes."]}}